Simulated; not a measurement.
{"formula": "Ca3Au4Al4", "space_group": "I-43m", "property": "relaxed structure and formation energy", "method": {"name": "r²SCAN", "program": "our DFT code", "known_error": "On alloys and other crystals with few anions or none in our tests, it missed measured formation enthalpies by 0.05 eV per atom and volumes by 1.5% on average. Its competing phases and elements may have used any of our builds. Put on one zero, their energies agreed within 0.13 meV per atom in nine of ten, but about one magnetic run in fifty ended in another state."}, "notes": ["A learned potential took the relaxation's first steps, and DFT finished it. No distortion of lower symmetry was looked for, except any that an order of spins or orbitals brings, so the crystal may be unstable against one.", "The values with spin–orbit coupling rest on a further run, with no atom moved. All the others leave it out. In our tests on six compounds, our DFT code and VASP differed by 0.01 eV per atom on average in the coupling's effect on the formation energy.", "The hull is built from a list of measured and predicted phases of these elements, in the same method. Most of those were relaxed by a learned potential and then loosely by DFT, which in a few left the potential's cell as it was.", "In our tests the cohesive energies of 22 transition metals missed by 0.4 eV per atom on average, and a compound carries its elements' errors in proportion.", "The states at the Fermi level are averaged over about 0.1 eV.", "The formation energy is relative to fcc Ca, fcc Au and fcc Al."], "structure": {"cell": {"a": 7.849}, "sites": [["Ca", "6b", 0, 0.5, 0.5], ["Au", "8c", 0.1904, 0.1904, 0.1904], ["Al", "8c", 0.3706, 0.3706, 0.3706]], "relaxed_in": "r²SCAN", "before_relaxation": {"source": "a calculated one from the Alexandria database", "space_group": "I-43m", "cell": {"a": 7.909}, "sites": [["Ca", "6b", 0, 0.5, 0.5], ["Au", "8c", 0.1908, 0.1908, 0.1908], ["Al", "8c", 0.3707, 0.3707, 0.3707]]}}, "values": {"formation_energy_eV_per_atom": -0.685, "energy_above_hull_meV_per_atom": 52, "cohesive_energy_eV_per_atom": 3.8, "band_gap_eV": 0.0, "states_at_fermi_level_per_eV_per_atom": 0.67, "unenhanced_sommerfeld_coefficient_mJ_per_K2_per_mol_of_atoms": 1.57, "density_g_per_cm3": 6.98, "volume_Å3_per_atom": 21.98, "magnetic_order": "none", "formation_energy_with_spin_orbit_eV_per_atom": -0.713, "band_gap_with_spin_orbit_eV": 0.0, "states_at_fermi_level_with_spin_orbit_per_eV_per_atom": 0.55, "dimensions_of_bonding": 3, "is_polar": false, "nearest_neighbours_Å": {"Au–Al": 2.45, "Ca–Au": 3.22}, "neighbours": {"Ca": "8 Au (4 at 3.22 and 4 at 3.75 Å), 4 Al at 3.24 Å and 4 Ca at 3.92 Å", "Au": "4 Al (1 at 2.45 and 3 at 2.60 Å) and 6 Ca (3 at 3.22 and 3 at 3.75 Å)", "Al": "4 Au (1 at 2.45 and 3 at 2.60 Å), 3 Al at 2.87 Å and 3 Ca at 3.24 Å"}, "lowest_mixture_of_other_formulas": [{"formula": "Ca2Au3Al4", "space_group": "Pnma", "share_of_atoms": 0.409, "formation_energy_eV_per_atom": -0.687, "structure_is_by_analogy": true}, {"formula": "Ca2Au3Al2", "space_group": "Cmcm", "share_of_atoms": 0.318, "formation_energy_eV_per_atom": -0.752, "structure_is_by_analogy": true}, {"formula": "CaAuAl", "space_group": "Pnma", "share_of_atoms": 0.273, "formation_energy_eV_per_atom": -0.752, "structure_is_from": "the Materials Project"}], "energy_above_that_mixture_meV_per_atom": 41}, "notes_on_the_results": {"notes": ["The crystal lies 52 meV per atom above another structure of this formula, one from Alexandria in space group Immm. That structure has a formation energy of −0.736 eV per atom and 20.5 Å³ per atom, and is listed with 11 atoms in its primitive cell. On its own mesh of k-points, that structure's gap is zero in r²SCAN.", "No lower state came from starting with parallel or opposed spins."]}, "run_times": {"relaxation_and_ground_state": ["The learned potential PET-MAD, first guess at the structure, which DFT may not use (11 atoms): 12 s on 4 vCPUs (AMD EPYC).", "Our DFT code, r²SCAN single point, 7 runs (11 atoms): from 9 s (6×6×6 k-mesh, light settings) to 26 s (8×8×8 k-mesh) on 4 vCPUs (Intel Xeon), summing to 2.0 min.", "Our DFT code, r²SCAN single point, 2 runs (22 atoms, 108 k-points, spin-polarised, light settings): 21 to 36 s each on 16 vCPUs (Intel Xeon).", "Our DFT code, r²SCAN relaxation (11 atoms, 6×6×6 k-mesh, 4 steps): 25 s on 4 vCPUs (Intel Xeon).", "Our DFT code, r²SCAN single point with band energies (11 atoms, 6×6×6 k-mesh, bands at 50 k-points): 22 s on 4 vCPUs (Intel Xeon).", "Our DFT code, r²SCAN single point with density of states (11 atoms, 5×5×5 k-mesh, 10×10×10 k-mesh for the density of states): 30 s on 4 vCPUs (Intel Xeon).", "Our DFT code, r²SCAN+SOC single point with density of states (11 atoms, 5×5×5 k-mesh, 10×10×10 k-mesh for the density of states): 32 s on 16 vCPUs (Intel Xeon).", "Together these used 38 vCPU-minutes."]}}